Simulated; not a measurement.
{"formula": "Sc5SbSe4", "space_group": "Immm", "property": "optical response and colour of a metal", "method": {"name": "r²SCAN", "program": "dft", "known_error": "In our tests on 21 metals, its reflectance near 633 nm missed the measured one by 4 percentage points in the median, but by 19 to 28 in copper, TiN and AuAl₂, and in an earlier test by 38 in VN."}, "notes": ["The spectrum is that of independent particles, without local fields or spin–orbit coupling. The free electrons' damping isn't calculated, but taken as 0.1 eV. The transitions between bands are smeared by 0.1 eV, and their lifetimes, which would smooth peaks and dips, are left out.", "A reflectance is a flat surface's at normal incidence, and the colour is that of its mirror reflection in daylight. They and ε are means over polarisations. The film is free-standing and has that mean ε, and the sunlight is AM1.5G. The sphere is far smaller than the wavelength, and a value for a range is a mean over photon energy. The dip is the lowest clear local minimum from 390 to 750 nm, and its place is only rough.", "The lowest plasmon is taken as the first energy at which ε₁ rises through zero with an ε₂ under 2, or under 5 if that zero is sharp. The strongest peak of energy loss can lie far higher. Over 8 eV ε₁ often grazes zero, so the plasmon can be many eV wide, and another zero could have counted. Its energy hasn't been tested against measurement."], "structure": {"cell": {"a": 3.924, "b": 5.564, "c": 19.598}, "sites": [["Sc", "2a", 0, 0, 0], ["Sc", "4i", 0, 0, 0.1993], ["Sc", "4i", 0, 0, 0.3931], ["Sb", "2d", 0.5, 0, 0.5], ["Se", "4j", 0.5, 0, 0.101], ["Se", "4j", 0.5, 0, 0.2967]], "relaxed_in": "r²SCAN", "starting_structure": "a calculated one from the Alexandria database"}, "values": {"unscreened_plasma_energy_of_free_electrons_eV": 4.68, "least_unscreened_plasma_energy_over_polarisations_eV": 3.98, "polarisation_of_plasmon_and_onset": "along b", "lowest_plasmon_eV": 18.06, "interband_onset_eV": null, "reflectance_percent": {"450 nm": 25, "550 nm": 21, "633 nm": 25, "650 nm": 27}, "permittivity_at_633_nm": {"ε1": 0.54, "ε2": 4.0}, "dip_in_reflectance": {"wavelength_nm": 540, "reflectance_percent": 21}, "interband_ε2": {"0.5 eV": 23, "0.75 eV": 7.4, "1 eV": 4.3, "1.25 eV": 3.3, "1.5 eV": 3.8, "2 eV": 3.7, "3 eV": 6.0, "5 eV": 7.7}, "colour_CIELAB": {"L*": 54, "a*": 6, "b*": -5, "C*": 7}, "sunlight_absorbed_by_an_opaque_piece_percent": 50, "daylight_through_a_10_nm_film_percent": 65, "width_of_hyperbolic_range_eV": 0.0, "absorption_of_a_small_sphere_in_water_um2_per_um3": {"400 to 700 nm": 20, "700 to 1350 nm": 20}, "mean_interband_ε2_from_800_to_2500_nm": 6.4}, "ground_state": {"method": "r²SCAN", "program": "dft", "energy_above_hull_meV_per_atom": 44, "magnetic_order": "none"}, "notes_on_the_results": {"notes": ["The free electrons' plasma energy is 4.68 eV (4.8 along a, 5.2 along b and 4.0 along c). The plasmon is given for light polarised along b, where the crystal conducts best. That polarisation's ε₁ first rises through zero at 1.85 eV, but with an ε₂ of 3.5 that is too damped to count as a plasmon. With such a loss a zero counts only if its width is under a fifth of its energy, and this one's width is 0.62 eV. The lowest zero that is sharp, or has little loss, is the plasmon at 18.06 eV.", "Up to 8 eV, the mean ε₂ of the transitions between bands has local peaks of 7.8 at 5.6 eV and 7.3 at 7.5 eV. For light polarised along b, the ε₂ of the transitions between bands is already over 1 at 0.3 eV, the lowest energy that is looked at, so no onset is given. A clear window, in which it stays under 1 just above the plasmon, is looked for only where the plasmon lies under 5 eV.", "At 633 nm, depending on the polarisation, it reflects 27% along a, 20% along b and 29% along c, a contrast of 9 points.", "Between 0.5 and 5 eV, a small sphere of it in water absorbs with its most prominent peak at 1.63 eV, where its cross-section for each volume is 37 μm² per μm³ and ε is −2.4 + 4.2i for the polarisation that absorbs most. The sphere's plasmon needs ε₁ near −3.5 and a small ε₂.", "From 1.86 eV to 1.94 eV, ε₁ is negative for one polarisation and positive for another, and that is the widest of several such stretches. But to count as hyperbolic it has to be larger in size than ε₂ in both, and no such range is 0.05 eV wide. Within that stretch it comes nearest at 1.89 eV, where ε is −0.02 + 4.3i along a, 0.40 + 3.4i along b and −0.48 + 4.5i along c."]}, "run_times": {"this_property": ["r²SCAN single point with independent-particle optics (10 atoms, 336 k-points, 86 empty bands): 30 min on 16 vCPUs (AMD EPYC)."]}}